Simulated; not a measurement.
{"formula": "Ba4Au3S", "space_group": "Pm", "property": "orbital make-up of the electronic states", "method": {"name": "r²SCAN, with Löwdin's projections of the states", "program": "our DFT code", "known_error": "In our tests on 61 crystals, our DFT code and VASP agreed within 0.05 eV on a centre and 1 point on a share nine times in ten, but another choice of orbitals often changes a share by 10 to 60% of itself, and typically moves a centre by 0.1 eV, or by 0.3 for an early metal's d and 0.7 for a metal's p."}, "notes": ["Our DFT code projects the states on free atoms' orbitals, made orthogonal by Löwdin's method, and our own script averages over energy, so counts and shares are approximate.", "A shell's centre is the mean energy of the middle 80% of its filled states, over all its element's atoms, and its marks are the means around their 10% and 90% points. Its count includes its share of the bonds, so a formally empty shell has one too.", "Energies are from the Fermi level, and states are counted down to −12 eV, or −17 for Ba 5p and S 3p. A shell may have gaps between its marks, so its centre is a mean and needn't be a level. Weight in a distant band can pull a mark far out, and the centre too.", "Densities of states are of both spins, and are converged to about 5%, except beside narrow peaks and in dips. Those at the Fermi level are averaged over about 0.1 eV, so beside a steep edge they take in its tail.", "The rest of the states lies in shells that aren't named, such as most elements' outer s, or in no orbital, as between the atoms. Most metals' empty p shells aren't projected on, so their neighbours' counts and shares take in part of that weight.", "The empty d shell of Ba is projected on for the shares, and not for the counts.", "The d shell of Ba is wide enough to take in part of the neighbours' states, so its weight at the Fermi level can be too high.", "These states are calculated without spin–orbit coupling, which would split Au 5d and Ba 5p."], "values": {"filled_shells": {"Ba 5p": {"electrons_per_atom": 6.0, "centre_eV": -14.38, "lower_mark_eV": -14.7, "upper_mark_eV": -14.0}, "Au 5d": {"electrons_per_atom": 9.8, "centre_eV": -4.71, "lower_mark_eV": -5.2, "upper_mark_eV": -4.0}, "S 3p": {"electrons_per_atom": 5.5, "centre_eV": -3.38, "lower_mark_eV": -4.0, "upper_mark_eV": -3.0}}, "states_at_the_fermi_level_per_eV_per_atom": 0.35, "mean_states_per_eV_per_atom_in_ranges_from_the_fermi_level": {"−1.5 to 0 eV": 0.25, "−0.3 to 0 eV": 0.55, "0 to 0.3 eV": 0.62, "0 to 1.5 eV": 0.94}, "shares_at_the_fermi_level_percent": {"Ba 5d": 61, "S 3p": 2, "Au 5d": 2, "the rest": 35}, "states_at_the_fermi_level_per_eV_per_atom_of_its_element": {"Ba 5d": 0.42, "Au 5d": 0.018, "S 3p": 0.061}}, "structure": {"cell": {"a": 6.501, "b": 4.786, "c": 8.964, "beta": 100.74}, "sites": [["Ba", "1a", 0, 0, 0], ["Ba", "1a", 0.0995, 0, 0.4819], ["Ba", "1b", 0.459, 0.5, 0.8047], ["Ba", "1b", 0.5737, 0.5, 0.3156], ["Au", "1a", 0.5146, 0, 0.0578], ["Au", "1a", 0.6427, 0, 0.6091], ["Au", "1b", 0.9222, 0.5, 0.7003], ["S", "1b", 0.0602, 0.5, 0.2525]], "relaxed_in": "r²SCAN", "starting_structure": "a calculated one from the Open Quantum Materials Database"}, "ground_state": {"method": "r²SCAN", "program": "our DFT code", "energy_above_hull_meV_per_atom": 94, "magnetic_order": "none"}, "notes_on_the_results": {"notes": ["Within 1.5 eV of the Fermi level the density of states, per eV and atom and averaged over about 0.1 eV, is highest (1.30) at +0.90 eV. Unaveraged, it is under 0.002, as in a gap or a very light band, from about −2.23 to −1.03 eV.", "The remaining notes are on the crystal's structure and ground state.", "Spin–orbit coupling takes the ground state's density of states at the Fermi level from 0.35 to 0.42 per eV per atom."]}, "run_times": {"this_property": ["Our DFT code, r²SCAN single point with density of states, 2 runs (8 atoms, 192 k-points, 1,232-point k-mesh for the density of states): 62 to 64 s each on 16 vCPUs (AMD EPYC).", "Of these, the runs added for the analysis of the shells (methods run: r²SCAN) used 17 vCPU-minutes.", "Of these, the runs added for the analysis of the Fermi level (methods run: r²SCAN) used 17 vCPU-minutes.", "A calculation may also rest on runs that weren't added for it."]}}